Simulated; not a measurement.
{"formula": "MoSi", "space_group": "Pnma", "property": "electric field gradients and quadrupole couplings", "method": {"name": "r²SCAN", "program": "dft", "known_error": "In our tests on 74 crystals, 83 quadrupole couplings of various elements lay typically 10% from the measured ones, and within 25% four times in five, though small ones can be far off."}, "notes": ["The gradients are for atoms at rest. Vzz is the tensor's principal value of largest size. A coupling is the size of eQVzz/h, for the isotope's tabulated quadrupole moment Q (Stone, IAEA, INDC(NDS)-0833, 2021)."], "caution": "Some of these results are doubtful; see the notes after them.", "values": {"sites": {"Mo": {"Vzz_1e21_V_per_m2": -4.43, "asymmetry": 0.15, "Vzz_axis": "towards a neighbouring Si", "isotope": "95Mo", "quadrupole_coupling_size_MHz": 2.36, "highest_NQR_line_MHz": 0.704}, "Si": {"Vzz_1e21_V_per_m2": -2.36, "asymmetry": 0.5}}}, "structure": {"cell": {"a": 5.732, "b": 4.14, "c": 4.716}, "sites": [["Mo", "4c", 0.1788, 0.25, 0.1496], ["Si", "4c", 0.0485, 0.25, 0.6583]], "relaxed_in": "r²SCAN", "starting_structure": "a calculated one from the Alexandria database"}, "ground_state": {"method": "r²SCAN", "program": "dft", "energy_above_hull_meV_per_atom": 86, "magnetic_order": "none"}, "notes_on_the_results": {"notes": ["By Löwdin's projections, Mo's d orbitals hold 5.60 electrons, and dxy + dx²−y² − (dxz + dyz)/2 − dz² is −0.13, with z along the axis of Vzz. These counts move charge from anions to cations, so they compare only between sites with like neighbours, and to about 0.03 electron. A positive imbalance makes Vzz more positive, but uneven p orbitals, which aren't counted, often outweigh it.", "At Si, a coarser mesh of k-points may change the gradient by up to a quarter, or by 0.04 × 10²¹ V/m² where it is small.", "The remaining notes are on the crystal's structure and ground state.", "Another structure of this formula, one from Alexandria in space group P4/nmm, lies 29 meV per atom below the crystal."]}, "run_times": {"this_property": ["r²SCAN single point with electric field gradients, 2 runs (8 atoms): 7 s (1,584 k-points) and 13 s (3,360 k-points) on 16 vCPUs (AMD EPYC).", "r²SCAN single point (8 atoms, 840 k-points): 18 s on 4 vCPUs (AMD EPYC).", "Together these used 6.5 vCPU-minutes."]}}